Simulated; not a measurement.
{"formula": "Mg5Pd4Zn4", "space_group": "I4/m", "property": "relaxed structure and formation energy", "method": {"name": "r²SCAN", "program": "dft", "known_error": "On alloys and other crystals with few anions or none in our tests, it missed measured formation enthalpies by 0.05 eV per atom and volumes by 1.5% on average. Its competing phases and elements may have used any of our builds. Put on one zero, their energies agreed within 0.13 meV per atom in nine of ten, but about one magnetic run in fifty ended in another state."}, "notes": ["A learned potential took the relaxation's first steps, and DFT finished it. No distortion of lower symmetry was looked for, except any that an order of spins or orbitals brings, so the crystal may be unstable against one.", "The hull is built from a list of measured and predicted phases of these elements, in the same method. Most of those were relaxed by a learned potential and then loosely by DFT, which in a few left the potential's cell as it was.", "In our tests the cohesive energies of 22 transition metals missed by 0.4 eV per atom on average, and a compound carries its elements' errors in proportion.", "The states at the Fermi level are averaged over about 0.1 eV.", "A label such as Mg1 counts that element's sites, in the structure's order.", "The formation energy is relative to hcp Mg, fcc Pd (ferromagnetic in r²SCAN, unlike the real metal; the moments lower that metal by about 10 meV per Pd atom) and hcp Zn.", "Our list of phases has no other structure of this formula, so none was compared."], "structure": {"cell": {"a": 10.584, "c": 3.876}, "sites": [["Mg", "2a", 0, 0, 0], ["Mg", "8h", 0.2909, 0.3687, 0], ["Pd", "8h", 0.0573, 0.2388, 0], ["Zn", "8h", 0.1041, 0.5774, 0]], "relaxed_in": "r²SCAN", "before_relaxation": {"source": "a calculated one from the Alexandria database", "space_group": "I4/m", "cell": {"a": 10.462, "c": 4.09}, "sites": [["Mg", "2a", 0, 0, 0], ["Mg", "8h", 0.2952, 0.3721, 0], ["Pd", "8h", 0.0606, 0.24, 0], ["Zn", "8h", 0.1074, 0.5779, 0]]}}, "values": {"formation_energy_eV_per_atom": -0.463, "energy_above_hull_meV_per_atom": 72, "cohesive_energy_eV_per_atom": 2.84, "band_gap_eV": 0.0, "states_at_fermi_level_per_eV_per_atom": 0.29, "unenhanced_sommerfeld_coefficient_mJ_per_K2_per_mol_of_atoms": 0.69, "density_g_per_cm3": 6.19, "volume_Å3_per_atom": 16.7, "magnetic_order": "none", "dimensions_of_bonding": 3, "is_polar": false, "nearest_neighbours_Å": {"Pd–Zn": 2.56, "Mg–Pd": 2.6}, "neighbours": {"Mg1": "4 Pd at 2.60 Å and 8 Mg at 3.25 Å [distorted cuboctahedron]", "Mg2": "5 Pd (2 at 2.76, 2 at 2.80 and 1 at 2.83 Å), 4 Zn (1 at 2.96, 2 at 2.99 and 1 at 3.13 Å) and 4 Mg (2 at 3.25 and 2 at 3.29 Å)", "Pd": "3 Zn (2 at 2.56 and 1 at 2.59 Å) and 6 Mg at 2.60 to 2.83 Å", "Zn": "3 Pd (2 at 2.56 and 1 at 2.59 Å), 5 Zn (4 at 2.74 and 1 at 2.75 Å) and 4 Mg (1 at 2.96, 2 at 2.99 and 1 at 3.13 Å) [cuboctahedron]"}, "shortest_distances_of_other_pairs_Å": {"Pd–Pd": 3.68}, "lowest_mixture_of_other_formulas": [{"formula": "Mg2PdZn3", "space_group": "R-3m", "share_of_atoms": 0.577, "formation_energy_eV_per_atom": -0.409, "structure_is_from": "Alexandria"}, {"formula": "MgPd", "space_group": "Pm-3m", "share_of_atoms": 0.346, "formation_energy_eV_per_atom": -0.717, "structure_is_from": "the Materials Project"}, {"formula": "MgPd2Zn", "space_group": "P4/mmm", "share_of_atoms": 0.077, "formation_energy_eV_per_atom": -0.67, "structure_is_from": "OQMD"}], "energy_above_that_mixture_meV_per_atom": 72}, "notes_on_the_results": {"notes": ["No lower state came from starting with parallel spins.", "Its electrons could fill whole bands, but these overlap the next by at least 1.93 eV."]}, "run_times": {"relaxation_and_ground_state": ["The learned potential PET-MAD, first guess at the structure, which DFT may not use (13 atoms): 12 s on 4 vCPUs (AMD EPYC).", "r²SCAN single point, 4 runs (13 atoms): from 21 s (160 k-points, light settings) to 38 s (160 k-points, spin-polarised, light settings) on 4 vCPUs (Intel Xeon), summing to 2.1 min.", "r²SCAN single point (13 atoms, 648 k-points): 10 s on 16 vCPUs (Intel Xeon).", "r²SCAN relaxation (13 atoms, 180 k-points, 5 steps): 9 s on 16 vCPUs (AMD EPYC).", "r²SCAN single point with band energies (13 atoms, 320 k-points, bands at 166 k-points): 13 s on 16 vCPUs (Intel Xeon).", "Together these used 18 vCPU-minutes."]}}